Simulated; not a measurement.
{"formula": "Sc3IrCu2", "space_group": "P-3m1", "property": "Mössbauer parameters", "of": {"nucleus": "193Ir"}, "method": {"name": "r²SCAN", "program": "dft", "known_error": "These runs use's own PAW data, which differ from the ground state's."}, "notes": ["Spin–orbit coupling is left out, which can move the gradients at and beside Ir. In our tests it moved some heavy elements' by next to nothing, and Bi's in Bi₂Se₃ by over half."], "structure": {"cell": {"a": 4.561, "c": 11.196}, "sites": [["Sc", "2c", 0, 0, 0.2476], ["Sc", "2d", "1/3", "2/3", 0.0833], ["Sc", "2d", "1/3", "2/3", 0.586], ["Ir", "2d", "1/3", "2/3", 0.8338], ["Cu", "1a", 0, 0, 0], ["Cu", "1b", 0, 0, 0.5], ["Cu", "2d", "1/3", "2/3", 0.3335]], "relaxed_in": "r²SCAN", "starting_structure": "a calculated one from the Alexandria database"}, "values": {"sites": {"Ir": {"isomer_shift_mm_per_s": 2.22, "quadrupole_splitting_mm_per_s": -0.05}}}, "ground_state": {"method": "r²SCAN", "program": "dft", "energy_above_hull_meV_per_atom": 0, "magnetic_order": "none"}, "notes_on_the_results": {"notes": ["The parameters are for atoms at rest. Velocities are for the γ ray of 73 keV. The splitting has the sign of eQVzz, for the ground level's tabulated quadrupole moment Q of +751 mb (Stone, IAEA, INDC(NDS)-0833, 2021).", "At Ir, a coarser mesh of k-points changes the quadrupole splitting by 0.03 mm/s.", "So its gradient, in 10²¹ V/m², isn't given as a value: Vzz = −0.35 along c (towards a neighbouring Sc) and η = 0.", "By Löwdin's projections in the DFT code, Ir's d orbitals hold 8.17 electrons, and dxy + dx²−y² − (dxz + dyz)/2 − dz² is +0.01, with z along the axis of Vzz. These counts move charge from anions to cations, so they compare only between sites with like neighbours, and to about 0.03 electron. A positive imbalance makes Vzz more positive, but uneven p orbitals, which aren't counted, often outweigh it.", "The isomer shift is against Ir metal, from the density at the nucleus by a straight line that is fitted to the measured shifts of 7 sites. So few sites make the known error itself unsure, and five of them are complex ions, which we calculated in salts of our own choice."]}, "run_times": {"this_property": ["r²SCAN single point with electric field gradients (12 atoms, 1,125 k-points): 83 s on 4 vCPUs (Intel Xeon).", "r²SCAN single point with electric field gradients on a coarser k-mesh as a check (12 atoms, 605 k-points): 71 s on 4 vCPUs (Intel Xeon).", "r²SCAN single point (12 atoms, 605 k-points): 46 s on 4 vCPUs (AMD EPYC).", "Together these used 13 vCPU-minutes."]}}